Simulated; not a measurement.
{"reaction": "Sr(iPrCp)2 → Sr(iPrCp) + iPrCp", "what": "Loss of iPrCp from bis(isopropylcyclopentadienyl)strontium as a radical, in the gas", "ligands": {"iPrCp": "isopropylcyclopentadienyl"}, "about": "Each species is calculated as one uncharged molecule in vacuum, in its lowest form found, whatever its form in a real solid, liquid or vapour. Molecules are chosen to fill series, and some have never been made.", "series": ["Loss of iPrCp from M(iPrCp)2 as a radical, in the gas", "Loss of X from SrX2 as a radical, in the gas"], "method": {"program": "The DFT code, in Gaussian basis sets, with all electrons and scalar relativity (X2C).", "structures": "Shapes, conformers and spins were searched with the learned potential OrbMol-v2. The lowest few of each spin were then relaxed in PBE0-D3(BJ), which also gave the harmonic vibrations. That used x2c-TZVPPall on C and H, and the energies' basis on other atoms.", "energies": "Single points on those structures, each with a search for lower electronic states, in x2c-TZVPPall (quadruple zeta from K on) with added diffuse functions, and with no counterpoise correction. Open shells are unrestricted, and so is a singlet where that lowers it. Each species has the spin that is lowest in ωB97M-V, which is the main method. ωB97M(2) is a double hybrid.", "CCSD(T)": "On restricted Hartree–Fock orbitals, in x2c-TZVPPall, plus MP2's change on going to x2c-QZVPPall with added diffuse functions. Hf to Hg instead have cc-pwCVTZ-PP and cc-pwCVQZ-PP, with core potentials. The valence is correlated, with any shells just under it, and the rest is frozen. It isn't extrapolated to a complete basis.", "thermal_terms": "An ideal gas at 1 bar, of rigid rotors with PBE0-D3(BJ)'s unscaled harmonic vibrations. The entropy of modes under about 100 cm⁻¹ is damped by Grimme's formula. Only one conformer counts, so entropies and free energies of floppy molecules are rough. All the methods share these terms, and the spin–orbit shift.", "charges_and_bond_orders": "Intrinsic charges and spin populations come from the DFT code's own form of intrinsic atomic orbitals, and bond orders are Wiberg–Mayer indices in similar orbitals.", "spin_orbit_coupling": "Its shift is that of self-consistent two-component PBE0, in a triple-zeta basis with spin–orbit core potentials on heavy atoms. A light degenerate radical has its first-order lowering instead, and a free F, Cl or Br atom has its hydride's shift plus that lowering (an atom's from the DFT code's built-in PBE atom)."}, "check_against_measurements": "This reaction counts as unchecked, as the check had too few cases like it. On 36 measured main-group bond enthalpies (nearly all to H, halogens or alkyls, and none of them to Ga or In), ωB97M-V is off by a mean of 10 kJ/mol (3.1%), and passes the marks that were set beforehand.", "check_of_the_search": "Of 139 random reactions that were searched again, with 2.5 times the effort and other random starts, 0 of 263 species and 2 of 32 saddles came out over 4 kJ/mol lower. The largest fall in a barrier was 41 kJ/mol (13%). The reaction enthalpies moved by a mean of 0.1 kJ/mol (0.04%). That leaves out 1 whose repeat hadn't ended.", "products_less_reactants": {"enthalpy_at_298_K_kJ_per_mol": {"ωB97M-V": 381.7, "PBE0-D3(BJ)": 359.0, "r²SCAN-D4": 355.0, "ωB97M(2)": 371.2, "CCSD(T)": 380.3}, "agreement": "The 5 values agree on its sign. They span 27 kJ/mol, or 7% of ωB97M-V's.", "its_parts_kJ_per_mol": {"ωB97M-V electronic energy": 389.4, "spin–orbit shift": 0.0, "PBE0-D3(BJ) zero-point energy": -7.1, "heating to 298 K": -0.6}, "PBE0-D3(BJ)_entropy_at_298_K_J_per_mol_K": 206, "ωB97M-V_Gibbs_energy_at_1_bar_kJ_per_mol": {"298 K": 320, "500 K": 275, "700 K": 231}, "D3(BJ)_dispersion's_part_of_PBE0's_value_kJ_per_mol": 18.9}, "the_broken_bond_in_PBE0-D3(BJ)": {"ligand": "iPrCp", "binds": "by 5 of its 5 possible donor atoms", "distances_Å": {"Sr–C": [2.768, 2.769, 2.769, 2.787, 2.788]}, "sum_of_those_bonds'_orders": 0.33, "ligand's_intrinsic_charge_e": -0.95, "ligand's_Bader_charge_e": -0.76, "electronic_energy_to_part_the_unrelaxed_fragments_kJ_per_mol": 391, "their_relaxation_afterwards_kJ_per_mol": {"the rest": -4, "the ligand": -21}}, "ceilings_on_the_rate": {"method": "A rough ceiling, as no path was searched: the equilibrium constant, times the rate at which the two products would rejoin if every collision of hard spheres 5 Å across did so, and at most kT/h. A barrier to rejoining, a change of spin or the need to line up makes the real rate lower, perhaps by powers of ten. It's the forward rate alone, in the high-pressure limit, so a small molecule at a reactor's pressure can be far slower, and a surface far faster. The rates aren't checked against measurements, and an error of 10 kJ/mol changes one 8-fold at 300 °C. The methods share their entropies, whose error can be tenfold too, and isn't in the spread.", "200 °C": {"log10_of_the_rate_per_s": {"ωB97M-V": -21.4, "PBE0-D3(BJ)": -18.9, "r²SCAN-D4": -18.5, "ωB97M(2)": -20.2, "CCSD(T)": -21.2}, "spread_across_methods_in_powers_of_ten": 3.0, "in_ωB97M-V": {"set_by": "the products' parting", "ΔH_kJ_per_mol": 380, "log10_of_the_prefactor_of_exp(−ΔH/RT)_per_s": 20.5}}, "300 °C": {"log10_of_the_rate_per_s": {"ωB97M-V": -14.0, "PBE0-D3(BJ)": -11.9, "r²SCAN-D4": -11.6, "ωB97M(2)": -13.0, "CCSD(T)": -13.9}, "spread_across_methods_in_powers_of_ten": 2.4, "in_ωB97M-V": {"set_by": "the products' parting", "ΔH_kJ_per_mol": 379, "log10_of_the_prefactor_of_exp(−ΔH/RT)_per_s": 20.5}}, "400 °C": {"log10_of_the_rate_per_s": {"ωB97M-V": -8.8, "PBE0-D3(BJ)": -7.0, "r²SCAN-D4": -6.7, "ωB97M(2)": -8.0, "CCSD(T)": -8.7}, "spread_across_methods_in_powers_of_ten": 2.1, "in_ωB97M-V": {"set_by": "the products' parting", "ΔH_kJ_per_mol": 377, "log10_of_the_prefactor_of_exp(−ΔH/RT)_per_s": 20.5}}}, "species": [{"species": "Sr(iPrCp)2", "name": "bis(isopropylcyclopentadienyl)strontium", "formula": "C16H22Sr", "spin": "singlet", "starts_relaxed": {"by the learned potential": 32, "by DFT, until clearly higher": 3}, "in_PBE0-D3(BJ)": {"bonds_to_the_centre": [{"ligand": "iPrCp", "count": 2, "binds": "by 5 of its 5 possible donor atoms", "distances_Å": {"Sr–C": [2.768, 2.769, 2.769, 2.787, 2.788]}, "sum_of_those_bonds'_orders": 0.33, "ligand's_intrinsic_charge_e": -0.95}], "angles_degrees": {"iPrCp–Sr–iPrCp": [169]}, "centre's_charge_e": {"intrinsic": 1.9, "Bader": 1.52}, "dipole_moment_D": 1.87, "highest_filled_level_eV": -5.8, "orbital_gap_eV": 5.22, "zero_point_energy_kJ_per_mol": 876.9, "entropy_at_298_K_J_per_mol_K": 588, "strongest_harmonic_infrared_bands_[cm⁻¹,km/mol]": [[762, 256], [832, 63], [3001, 75], [3099, 72], [3112, 100]], "atoms_Å": "Sr 0.000 0.000 0.000; C 0.871 -2.611 -0.304; C 0.532 -2.500 1.062; C -0.667 -3.096 1.751; C -1.006 -4.485 1.229; C -1.885 -2.177 1.640; C 1.482 -1.646 1.662; C 2.405 -1.237 0.676; C 2.027 -1.834 -0.541; H 0.364 -3.221 -1.039; H -0.422 -3.183 2.815; H -1.294 -4.447 0.175; H -0.150 -5.154 1.315; H -1.842 -4.918 1.783; H -1.693 -1.190 2.078; H -2.182 -2.050 0.591; H -2.754 -2.583 2.163; H 1.518 -1.390 2.713; H 3.279 -0.622 0.839; H 2.560 -1.760 -1.479; C -2.117 1.785 0.018; C -1.683 1.752 -1.325; C -2.383 1.103 -2.489; C -3.895 1.255 -2.417; C -2.005 -0.375 -2.610; C -0.415 2.370 -1.371; C -0.070 2.786 -0.067; C -1.123 2.424 0.792; H -3.067 1.425 0.390; H -2.033 1.603 -3.399; H -4.374 0.827 -3.301; H -4.178 2.305 -2.344; H -4.299 0.740 -1.542; H -2.332 -0.933 -1.724; H -0.924 -0.510 -2.739; H -2.480 -0.850 -3.471; H 0.169 2.536 -2.268; H 0.819 3.336 0.211; H -1.189 2.648 1.848"}}, {"species": "Sr(iPrCp)", "name": "(isopropylcyclopentadienyl)strontium", "formula": "C8H11Sr", "spin": "doublet", "⟨S²⟩_in_ωB97M-V": 0.75, "starts_relaxed": {"by the learned potential": 32, "by DFT, until clearly higher": 2}, "in_PBE0-D3(BJ)": {"bonds_to_the_centre": [{"ligand": "iPrCp", "count": 1, "binds": "by 5 of its 5 possible donor atoms", "distances_Å": {"Sr–C": [2.746, 2.747, 2.75, 2.753, 2.769]}, "sum_of_those_bonds'_orders": 0.38, "ligand's_intrinsic_charge_e": -0.98}], "centre's_charge_e": {"intrinsic": 0.98, "Bader": 0.79}, "centre's_intrinsic_spin_population": 0.96, "dipole_moment_D": 0.78, "highest_filled_level_eV": -3.52, "orbital_gap_eV": 1.98, "zero_point_energy_kJ_per_mol": 438.8, "entropy_at_298_K_J_per_mol_K": 417, "strongest_harmonic_infrared_bands_[cm⁻¹,km/mol]": [[775, 143], [840, 37], [3024, 35], [3093, 68], [3118, 51]], "atoms_Å": "Sr 0.000 0.000 0.000; C 0.414 2.110 -1.719; C -0.310 1.174 -2.488; C -1.677 1.394 -3.075; C -2.575 0.168 -2.960; C -1.567 1.837 -4.532; C 0.537 0.063 -2.697; C 1.776 0.320 -2.070; C 1.700 1.587 -1.463; H 0.050 3.083 -1.416; H -2.146 2.210 -2.514; H -3.559 0.361 -3.393; H -2.730 -0.129 -1.918; H -2.144 -0.686 -3.488; H -1.112 1.049 -5.136; H -2.552 2.061 -4.951; H -0.942 2.726 -4.623; H 0.298 -0.817 -3.278; H 2.638 -0.332 -2.078; H 2.492 2.083 -0.919"}}, {"species": "iPrCp", "name": "isopropylcyclopentadienyl radical", "formula": "C8H11", "smiles": "CC(C)C1=CC=C[CH]1", "spin": "doublet", "⟨S²⟩_in_ωB97M-V": 0.766}], "run_times": ["search over shapes, conformers and spins, with the learned potential OrbMol-v2, 3 runs (19 to 39 atoms): 40 to 183 s each on 4 vCPUs (AMD EPYC, Intel Xeon).", "PBE0-D3(BJ) relaxations and vibrations, in the DFT code (39 atoms): 918 s on 16 vCPUs (AMD EPYC).", "single points in four functionals, with PBE0's charges and bond orders, in the DFT code (39 atoms): 397 s on 16 vCPUs (AMD EPYC).", "PBE0-D3(BJ) relaxations and vibrations, in the DFT code, 2 runs (19 to 20 atoms): 66 to 582 s each on 8 vCPUs (AMD EPYC).", "single points in four functionals, with PBE0's charges and bond orders, in the DFT code, 2 runs (19 to 20 atoms): 61 to 400 s each on 8 vCPUs (AMD EPYC).", "PBE0 single points without and with spin–orbit coupling, in the DFT code (39 atoms): 38 s on 16 vCPUs (AMD EPYC).", "CCSD(T) in a triple-zeta basis, and MP2 in a quadruple-zeta one, in the DFT code, 2 runs (20 to 39 atoms): 81 to 175 s each on one H200.", "PBE0 single points without and with spin–orbit coupling, in the DFT code (20 atoms): 154 s on 8 vCPUs (AMD EPYC).", "PBE0 single points without and with spin–orbit coupling, in the DFT code (19 atoms): 45 s on 4 vCPUs (AMD EPYC).", "CCSD(T) in a triple-zeta basis, and MP2 in a quadruple-zeta one, in the DFT code, in which at least one calculation stopped for want of memory (19 atoms): 153 s on 16 vCPUs (AMD EPYC).", "CCSD(T) in a triple-zeta basis, and MP2 in a quadruple-zeta one, in the DFT code (19 atoms): 523 s on 32 vCPUs (AMD EPYC).", "PBE0-D3(BJ) single points of the two unrelaxed fragments, in the DFT code (20 atoms): 24 s on 16 vCPUs (AMD EPYC)."]}